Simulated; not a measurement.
{"formula": "FeSb2Se4", "space_group": "C2/m", "property": "relaxed structure and formation energy", "method": {"name": "r²SCAN+rVV10", "program": "dft", "known_error": "On layered crystals in our tests, it missed measured formation enthalpies by 0.08 eV per atom and volumes by 1.9% on average."}, "notes": ["A learned potential took the relaxation's first steps, and DFT finished it. No distortion of lower symmetry was looked for, except any that an order of spins or orbitals brings, so the crystal may be unstable against one.", "The values with spin–orbit coupling rest on a further run, with no atom moved and the spins started along c. All the others leave it out.", "The hull is built from a list of measured and predicted phases of these elements, in the same method. Most of those were relaxed by a learned potential and then loosely by DFT, which in a few left the potential's cell as it was.", "In our tests the cohesive energies of 22 transition metals missed by 0.4 eV per atom on average, and a compound carries its elements' errors in proportion.", "A label such as Fe1 counts that element's sites, in the structure's order.", "Our list of phases has no other structure of this formula, so none was compared.", "Its gap is called direct or indirect in the zone of the magnetic cell, which is twice as large as the crystal's primitive cell and folds its bands.", "Without a U, the gap in r²SCAN+rVV10 of a compound with moments on an open d shell can be several times too narrow.", "r²SCAN+rVV10 can choose the wrong magnetic order, or give one to a crystal that really has none."], "caution": "Some of these results are doubtful; see the notes after them.", "values": {"formation_energy_eV_per_atom": -0.276, "energy_above_hull_meV_per_atom": 40, "cohesive_energy_eV_per_atom": 3.32, "band_gap_eV": 0.57, "gap_is_direct": false, "least_direct_gap_eV": 0.63, "density_g_per_cm3": 5.75, "volume_Å3_per_atom": 25.4, "magnetic_order": "antiferromagnetic", "kind_of_order_is_decided_in_this_method": false, "net_moment_μB_per_formula_unit": 0.0, "formation_energy_with_spin_orbit_eV_per_atom": -0.27, "band_gap_with_spin_orbit_eV": 0.54, "dimensions_of_bonding": 2, "is_polar": false, "nearest_neighbours_Å": {"Fe–Se": 2.54, "Sb–Se": 2.63}, "neighbours": {"Fe1 and Fe2": "6 Se at 2.54 to 2.68 Å [FeSe₆ octahedron, angles 84 to 96°]", "Sb1": "6 Se (3 at 2.64 to 2.73 and 3 at 3.08 to 3.22 Å)", "Sb2": "5 Se (1 at 2.63, 2 at 2.72 and 2 at 3.11 Å) [2 more Se at 3.64 Å]", "Se1 and Se3": "3 Sb (1 at 2.63 to 2.64 and 2 at 3.08 to 3.11 Å) and 2 Fe at 2.66 to 2.68 Å", "Se2": "1 Fe at 2.54 Å and 3 Sb (2 at 2.72 and 1 at 3.22 Å)", "Se4": "1 Fe at 2.61 Å and 2 Sb at 2.73 Å"}, "shortest_distances_of_other_pairs_Å": {"Fe–Sb": 3.75, "Fe–Fe": 3.95, "Sb–Sb": 3.95}, "lowest_mixture_of_other_formulas": [{"formula": "Sb2Se3", "space_group": "Pnma", "share_of_atoms": 0.655, "formation_energy_eV_per_atom": -0.289, "structure_is_from": "the Materials Project"}, {"formula": "Fe4Se5", "space_group": "P4/n", "share_of_atoms": 0.321, "formation_energy_eV_per_atom": -0.396, "structure_is_from": "our own calculations"}, {"formula": "Sb", "share_of_atoms": 0.024}], "energy_above_that_mixture_meV_per_atom": 40}, "structure": {"cell": {"a": 12.898, "b": 3.946, "c": 15.376, "beta": 114.63}, "sites": [["Fe", "2a", 0, 0, 0], ["Fe", "2d", 0, 0.5, 0.5], ["Sb", "4i", 0.147, 0, 0.3767], ["Sb", "4i", 0.223, 0, 0.8657], ["Se", "4i", 0.1516, 0, 0.55], ["Se", "4i", 0.1542, 0, 0.1697], ["Se", "4i", 0.3865, 0, 0.0401], ["Se", "4i", 0.4867, 0, 0.3262]], "relaxed_in": "r²SCAN+rVV10", "before_relaxation": {"source": "a calculated one from the Open Quantum Materials Database", "space_group": "C2/m", "cell": {"a": 12.993, "b": 3.973, "c": 15.364, "beta": 114.03}, "sites": [["Fe", "2a", 0, 0, 0], ["Fe", "2d", 0, 0.5, 0.5], ["Sb", "4i", 0.1516, 0, 0.3765], ["Sb", "4i", 0.2207, 0, 0.8662], ["Se", "4i", 0.1503, 0, 0.5513], ["Se", "4i", 0.1529, 0, 0.1683], ["Se", "4i", 0.3863, 0, 0.0403], ["Se", "4i", 0.4904, 0, 0.328]]}}, "notes_on_the_results": {"notes": ["The strongest bonds, judged by their lengths, form layers, and the shortest contact between those is Sb–Se at 3.22 Å.", "The formation energy is relative to ferromagnetic bcc Fe, rhombohedral Sb and trigonal Se.", "The relaxed crystal is itself among the listed phases, one built by analogy with a form of MnSb₂Se₄.", "The magnetic order is undecided, since an order in a larger cell might lie lower by a rougher run, and the search that included it couldn't be completed.", "In its magnetic order, a distortion strains the crystal by up to 0.7% and shifts atoms by up to 0.03 Å, which is averaged out in the structure that is given."]}, "run_times": {"relaxation_and_ground_state": ["r²SCAN+rVV10 single point, 18 runs: from 17 s (14 atoms, 144 k-points, light settings) to 12 min (56 atoms, 48 k-points, spin-polarised, light settings) on 16 vCPUs, summing to 56 min.", "r²SCAN+rVV10 single point, 2 runs (spin-polarised): 15 min (56 atoms, 48 k-points) and 16 min (28 atoms, 72 k-points, light settings) on 32 vCPUs.", "r²SCAN+rVV10 relaxation, 4 runs (spin-polarised): from 5.2 min (14 atoms, 320 k-points, 2 steps) to 11 min (14 atoms, 120 k-points, 10 steps) on 16 vCPUs, summing to 30 min.", "r²SCAN+rVV10 relaxation (28 atoms, 30 k-points, spin-polarised, 15 steps): 2.6 h on 32 vCPUs (AMD EPYC).", "r²SCAN+rVV10 relaxation, with its SCF unconverged, 3 runs (spin-polarised): from 8.8 min (28 atoms, 30 k-points) to 52 min (56 atoms, 16 k-points, 1 step) on 16 vCPUs, summing to 87 min.", "r²SCAN+rVV10 relaxation, out of memory (56 atoms, 16 k-points, spin-polarised): 6 s on 32 vCPUs (AMD EPYC).", "r²SCAN+rVV10 single point with band energies, 4 runs (28 atoms, 72 k-points, spin-polarised): from 3.4 min (bands at 15 k-points) to 8.6 min (bands at 82 k-points) on 16 vCPUs, summing to 24 min.", "r²SCAN+rVV10+SOC single point with band energies, with its SCF unconverged (28 atoms, 18 k-points, bands at 15 k-points): 24 min on 16 vCPUs (AMD EPYC).", "r²SCAN+rVV10+SOC single point with band energies (28 atoms, 18 k-points, bands at 15 k-points): 50 min on 32 vCPUs (AMD EPYC).", "Together these used 186 vCPU-hours."]}}